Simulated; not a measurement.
{"formula": "PdSb2", "space_group": "Pa-3", "property": "orbital make-up of the electronic states", "method": {"name": "r²SCAN, with Löwdin's projections of the states", "program": "our DFT code", "known_error": "In our tests on 61 crystals, our DFT code and VASP agreed within 0.05 eV on a centre and 1 point on a share nine times in ten, but another choice of orbitals often changes a share by 10 to 60% of itself, and typically moves a centre by 0.1 eV, or by 0.3 for an early metal's d and 0.7 for a metal's p."}, "notes": ["Our DFT code projects the states on free atoms' orbitals, made orthogonal by Löwdin's method, and our own script averages over energy, so counts and shares are approximate.", "A shell's centre is the mean energy of the middle 80% of its filled states, over all its element's atoms, and its marks are the means around their 10% and 90% points. Its count includes its share of the bonds, so a formally empty shell has one too.", "Energies are from the Fermi level, and states are counted down to −12 eV, or −17 for Sb 5s and Sb 5p. A shell may have gaps between its marks, so its centre is a mean and needn't be a level. Weight in a distant band can pull a mark far out, and the centre too.", "Densities of states are of both spins, and are converged to about 5%, except beside narrow peaks and in dips. Those at the Fermi level are averaged over about 0.1 eV, so beside a steep edge they take in its tail.", "The rest of the states lies in shells that aren't named, such as most elements' outer s, or in no orbital, as between the atoms. Most metals' empty p shells aren't projected on, so their neighbours' counts and shares take in part of that weight.", "These states are calculated without spin–orbit coupling, which would split Sb 5p."], "values": {"filled_shells": {"Pd 4d": {"electrons_per_atom": 9.2, "centre_eV": -3.8, "lower_mark_eV": -5.3, "upper_mark_eV": -2.5}, "Sb 5s": {"electrons_per_atom": 1.7, "centre_eV": -9.23, "lower_mark_eV": -11.3, "upper_mark_eV": -3.9}, "Sb 5p": {"electrons_per_atom": 3.2, "centre_eV": -3.05, "lower_mark_eV": -6.6, "upper_mark_eV": -0.6}}, "states_at_the_fermi_level_per_eV_per_atom": 0.29, "mean_states_per_eV_per_atom_in_ranges_from_the_fermi_level": {"−1.5 to 0 eV": 0.48, "−0.3 to 0 eV": 0.3, "0 to 0.3 eV": 0.22, "0 to 1.5 eV": 0.38}, "shares_at_the_fermi_level_percent": {"Sb 5p": 74, "Pd 4d": 12, "Sb 5s": 8, "the rest": 6}, "states_at_the_fermi_level_per_eV_per_atom_of_its_element": {"Pd 4d": 0.11, "Sb 5s": 0.034, "Sb 5p": 0.33}}, "structure": {"cell": {"a": 6.525}, "sites": [["Pd", "4a", 0, 0, 0], ["Sb", "8c", 0.3741, 0.3741, 0.3741]], "relaxed_in": "r²SCAN", "starting_structure": "a measured one from the Crystallography Open Database"}, "ground_state": {"method": "r²SCAN", "program": "our DFT code", "energy_above_hull_meV_per_atom": 0, "magnetic_order": "none"}, "notes_on_the_results": {"notes": ["Within 1.5 eV of the Fermi level the density of states, per eV and atom and averaged over about 0.1 eV, is highest (0.76) at −0.65 eV. Within 1.5 eV of the Fermi level it is lowest (0.21) at +0.15 eV."]}, "run_times": {"this_property": ["Our DFT code, r²SCAN single point with density of states (12 atoms, 6×6×6 k-mesh, 10×10×10 k-mesh for the density of states): 14 s on 16 vCPUs (AMD EPYC)."]}}